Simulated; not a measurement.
{"material": "P4₂/nmc HfO₂(100), distorted by relaxation, on P4₂/mnm IrO₂(100)", "what": "A dielectric film's permittivity, and the inverse capacitance of its ideal interface, calculated in r²SCAN+rVV10", "check_against_measurements": "The interface capacitance from this method failed its check against measurements, so it is only an ideal, abrupt interface's and shouldn't be taken for a real device's. On six measured capacitors it did worse than guessing, being about 60 m²/F too low for two of amorphous Al₂O₃, for which sapphire stood in, and from 7 too low to 9 too high for the others. The permittivities were far better than guessing, but also missed the bars that were set beforehand: the static one through a few crystals with soft modes, and the electronic one narrowly.", "cell": {"method": "Both lattices are from r²SCAN+rVV10 in VASP, and the electrode is strained to fit the film. This is the pair's smallest fit, whose faces needn't be those that would grow. The learned potential PET-MAD, with D3's dispersion, relaxed 32 placings and chose the endings and how the two lie. r²SCAN+rVV10 in our DFT code then relaxed the stack to 0.01 eV/Å, within any symmetry that it nearly had, and with the electrode's last 3 Å held where that potential left it. The DFT runs have no spin. It wasn't searched for unstable modes, and nothing tests whether the two would react.", "film": {"bulk_lattice_lengths_A": [3.564, 3.564, 5.152], "atoms": 117, "thickness_between_outer_atoms_A": 22.7, "plane_at_the_interface_before_relaxing": "3 Hf and 6 O"}, "electrode": {"bulk_lattice_lengths_A": [4.47, 4.47, 3.159], "atoms": 72, "thickness_between_outer_atoms_A": 13.3, "plane_at_the_interface_before_relaxing": "4 O", "strain_in_the_plane": "−0.1% and −2.3%"}, "shortest_distance_across": "1.93 Å, from the electrode's Ir to the film's O"}, "warnings": ["Some of these results are doubtful; see the notes after them."], "definitions": "The permittivity is along the film's normal. For a film of thickness t, 1/C per area is t/(ε ε₀) plus this one interface's inverse capacitance, and a capacitor's other interface adds its own. t counts from where the film would begin if all its atoms had the density of its middle, and each Å by which that plane is moved into the film adds 11.29/ε m²/F. A negative value only means that the film acts thinner than t. The added oxide thickness is the same quantity in Å of SiO₂. The electrode's imperfect screening is included. A small part of that, the Fermi level's rise within its bands, was worked out from its levels outside the program. Here t counts from 0.66 Å above the electrode's highest atom. Our DFT code's own output counts t from the input's dielectric_boundary, midway between the two sides, and lacks that small part, so it prints another value.", "with_relaxed_ions": {"method": "r²SCAN+rVV10, on 4×3 k-points with 0.15 eV of Gaussian smearing. A charged sheet over the film draws in 3×10¹² electrons per cm², and the values come from a straight line through the potential's change in the film. The ions relax in its field, at 0 K, with the film free along its normal and in shear but clamped in its plane. Constant forces cancel those that the first relaxation left.", "program": "Our DFT code (PAW, 500 eV)", "known_error": "The permittivity was a median of 4% from measurements at room temperature, on 39 crystals, but four of the five measured above 30 came out 18 to 110% too high. The inverse capacitance failed its check, and in trials on about 40 stacks a thicker film, a tighter relaxation or an electrode's finer k-mesh moved it by up to 0.8 m²/F, but for one that then fell into another structure.", "warnings": ["Some of these results are doubtful; see the notes after them."], "why_null": "The film is too thin or uneven for one permittivity, which varies by 54% in its middle. The inverse capacitance's own estimated error is 1.3 m²/F.", "errors_from_the_lines_bend_and_any_leak_alone": {"permittivity": 30.0, "inverse_capacitance_m2_per_F": 1.0}, "static_permittivity": null, "inverse_interface_capacitance_m2_per_F": null, "added_oxide_thickness_A": null, "notes_on_the_results": {"warnings": ["The gate stack's results may be inaccurate because the permittivity varies by 53.8% near the middle of the film. Use a thicker film of one material.", "So high a permittivity rests on a soft mode, and is very sensitive to the lattice and the temperature."]}}, "with_frozen_ions": {"method": "r²SCAN+rVV10, on 4×3 k-points with 0.15 eV of Gaussian smearing. A charged sheet over the film draws in 3×10¹² electrons per cm², and the values come from a straight line through the potential's change in the film. The ions are frozen.", "program": "Our DFT code (PAW, 500 eV)", "known_error": "The permittivity was 5% too high on average, against 36 measured crystals. This inverse capacitance wasn't compared with measurements. A k-mesh twice as fine moved it by up to 0.3 m²/F on ten electrodes. VASP repeated it within 0.5 on five of the six stacks that had a value in both codes.", "errors_from_the_lines_bend_and_any_leak_alone": {"permittivity": 0.04, "inverse_capacitance_m2_per_F": 0.2}, "electronic_permittivity": 4.86, "inverse_interface_capacitance_m2_per_F": 2.3, "added_oxide_thickness_A": 0.8}, "bulk_crystal": {"method": "The dielectric response of the film's bulk crystal in r²SCAN+rVV10, along the film's normal, at 0 K and in a fixed cell", "program": "our DFT code", "known_error": "Against measurements, the electronic value was 5% too high on average (41 crystals). The static one was a median of 5% off (43), but up to 60% too high where a mode is soft, and over three times too high in rutile.", "warnings": ["Some of these results are doubtful; see the notes after them."], "pressure_at_this_lattice_GPa": 1.3, "static_permittivity": 89.9, "electronic_permittivity": 4.92, "notes_on_the_results": {"warnings": ["The static dielectric tensor may be off by 0.2% because a polar mode is soft. Rerun with .accuracy('high') and without any SCF tolerance, then compare the two tensors."]}}, "structure": {"about": "As relaxed above. The first 117 atoms are the film's.", "cell_in_the_plane_A": [[3.564, 5.152], [-7.128, 5.152]], "symbols": "Hf O O Hf O O Hf O O Hf O O Hf O O Hf O O Hf O O Hf O O Hf O O Hf O O Hf O O Hf O O Hf O O Hf O O Hf O O Hf O O Hf O O Hf O O Hf O O Hf O O Hf O O Hf O O Hf O O Hf O O Hf O O Hf O O Hf O O Hf O O Hf O O Hf O O Hf O O Hf O O Hf O O Hf O O Hf O O Hf O O Hf O O Hf O O Hf O O O Ir O O Ir O O Ir O O Ir O O Ir O O Ir O O Ir O O Ir O O Ir O O Ir O O Ir O O Ir O O Ir O O Ir O O Ir O O Ir O O Ir O O Ir O O Ir O O Ir O O Ir O O Ir O O Ir O O Ir O", "positions_A": "-3.54 6.23 42.15; -1.76 5.09 42.52; -1.76 7.51 42.45; -1.76 3.71 40.95; -3.54 4.84 40.69; -3.54 7.49 40.59; -3.55 6.94 38.55; -1.76 5.94 38.68; -5.32 3.31 38.85; -1.76 4.47 37.12; -3.55 5.52 36.94; -3.54 8.15 36.95; -3.54 7.31 35.02; -1.76 6.29 35.11; -5.33 3.71 35.17; -1.76 4.77 33.44; -3.52 5.83 33.34; -3.54 8.42 33.32; -3.55 7.45 31.49; -1.78 6.42 31.48; -5.31 3.83 31.56; -1.78 4.89 29.79; -3.58 5.95 29.73; -3.53 8.53 29.73; -3.61 7.47 27.97; -1.82 6.53 27.94; -5.18 3.94 28.00; -1.78 5.06 26.13; -3.63 6.04 26.14; -3.50 8.62 26.30; -3.51 7.65 24.39; -1.66 6.71 24.74; -5.42 4.06 24.45; -1.91 4.75 22.27; -3.33 6.05 22.96; -3.46 8.71 22.36; -3.49 7.54 20.72; -2.81 5.63 20.48; -1.64 8.26 20.11; 0.02 1.08 42.14; -5.32 5.09 42.52; 1.80 2.36 42.45; -5.32 3.71 40.96; 0.02 -0.31 40.70; 0.02 2.34 40.58; 0.02 1.80 38.55; -5.33 5.94 38.69; 1.81 3.31 38.84; -5.33 4.46 37.13; 0.02 0.38 36.92; 0.03 3.00 36.94; 0.02 2.13 35.03; -5.32 6.30 35.06; 1.83 3.71 35.17; -5.32 4.81 33.42; 0.01 0.67 33.33; 0.04 3.26 33.35; 0.01 2.29 31.49; -5.31 6.42 31.59; 1.79 3.84 31.55; -5.34 4.89 29.83; 0.03 0.77 29.88; -0.02 3.36 29.75; -0.03 2.50 27.88; -5.43 6.49 27.93; 1.75 3.91 27.99; -5.41 5.01 26.29; -0.06 0.94 26.05; 0.03 3.48 26.04; -0.16 2.38 24.31; -5.37 6.68 24.32; 2.11 4.08 24.42; -5.26 5.22 22.76; -0.10 0.86 22.76; 0.40 3.44 22.60; -0.04 2.02 20.94; -5.22 6.69 21.34; 0.04 3.59 19.80; 0.02 6.23 42.14; 1.80 5.09 42.52; -1.76 2.36 42.45; 1.80 3.71 40.96; 0.02 4.84 40.69; -3.54 2.34 40.58; 0.02 6.95 38.55; -1.75 0.79 38.68; -1.76 3.31 38.83; 1.81 4.46 37.13; 0.03 5.52 36.94; -3.55 3.00 36.94; -3.55 2.14 35.02; -1.77 1.14 35.07; -1.76 3.69 35.18; 1.79 4.78 33.42; 0.00 5.83 33.33; -3.55 3.27 33.34; -3.56 2.29 31.49; -1.79 1.27 31.54; -1.73 3.85 31.58; 1.79 4.94 29.81; 0.00 5.95 29.72; -3.46 3.36 29.77; -3.55 2.37 27.92; -1.69 1.36 28.04; -1.73 3.96 27.92; 1.79 4.97 26.25; 0.06 5.96 26.44; -3.46 3.46 26.12; -0.09 7.80 24.28; -2.04 1.37 24.26; -1.77 4.01 24.22; 1.67 5.02 22.70; -0.23 5.98 22.31; -3.96 3.58 22.42; 0.14 7.29 20.73; 1.91 5.87 20.40; -1.80 2.82 21.73; -3.84 6.21 6.00; -5.18 5.24 7.00; -5.06 7.07 7.84; -4.19 4.50 8.46; -2.54 5.25 9.28; -6.28 6.04 10.13; -3.61 6.04 10.72; -5.22 5.25 11.57; -5.04 7.04 12.42; -4.16 4.48 13.01; -2.56 5.26 13.84; -6.27 6.02 14.72; -3.61 6.04 15.30; -5.21 5.26 16.18; -5.07 7.05 16.97; -4.17 4.53 17.66; -2.44 5.21 18.50; -6.38 6.08 19.28; -0.28 3.63 6.00; -1.62 2.66 7.00; -1.50 4.49 7.84; -0.62 1.92 8.46; 1.02 2.68 9.28; -2.72 3.46 10.14; -0.05 3.46 10.73; -1.65 2.68 11.58; -1.48 4.47 12.42; -0.58 1.89 13.01; 1.03 2.67 13.86; -2.72 3.47 14.67; -0.03 3.46 15.29; -1.66 2.69 16.10; -1.54 4.51 16.89; -0.66 1.92 17.58; 0.96 2.71 18.35; -2.64 3.33 19.19; -2.06 8.78 6.00; -3.40 7.81 7.00; -3.28 9.64 7.84; -2.41 7.07 8.46; -0.76 7.83 9.28; -4.50 8.62 10.13; -1.83 8.62 10.72; -3.44 7.83 11.57; -3.25 9.62 12.42; -2.38 7.05 13.01; -0.78 7.84 13.85; -4.49 8.61 14.71; -1.82 8.61 15.33; -3.44 7.83 16.17; -3.30 9.66 17.00; -2.42 7.03 17.63; -0.76 7.83 18.32; -4.47 8.55 19.24; 1.50 6.21 6.00; 0.16 5.24 7.00; 0.29 7.07 7.84; 1.16 4.50 8.46; 2.80 5.26 9.28; -0.93 6.04 10.14; 1.74 6.04 10.73; 0.13 5.25 11.58; 0.30 7.05 12.42; 1.20 4.46 13.00; 2.82 5.25 13.86; -0.94 6.04 14.67; 1.74 6.04 15.27; 0.12 5.26 16.10; 0.25 7.09 16.84; 1.17 4.48 17.54; 2.73 5.27 18.46; -0.69 6.02 19.13"}, "notes_on_the_results": {"warnings": ["In the film's middle, bonds have changed by 0.08 Å rms and the spacing by +0.8%. So it is no longer quite the named crystal.", "At the interface, 1 O of the film's atoms lost at least half of their bonds within it."]}, "run_times": ["structure search with the learned potential PET-MAD and D3 (189 atoms): 503 s on 16 vCPUs (Intel Xeon).", "r²SCAN+rVV10 relaxation of the stack in our DFT code (189 atoms): 993 s on 32 vCPUs (AMD EPYC).", "r²SCAN+rVV10 gating of the stack with frozen ions in our DFT code (189 atoms): 864 s on 32 vCPUs (AMD EPYC).", "r²SCAN+rVV10 gating of the stack with relaxed ions in our DFT code (189 atoms): 3,580 s on 60 vCPUs (Intel Xeon).", "r²SCAN+rVV10 dielectric response of the bulk crystal in our DFT code (6 atoms): 34 s on 16 vCPUs (AMD EPYC)."]}